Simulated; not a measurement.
{"formula": "Ca2Mg5Si8O22(OH)2", "space_group": "C2/m", "property": "the electronic and static permittivities, Born charges and optical vibrations at Γ", "method": {"name": "the dielectric response, starting from the crystal as relaxed in RPBE", "program": "our DFT code", "run_in": "RPBE", "as_run": ["Our DFT code calculated the response to a field and the vibrations at Γ by perturbation theory in RPBE, for the relaxed crystal."], "by_quantity": ["birefringence: RPBE, of the electrons alone, at long wavelengths; in size", "refractive index: RPBE, of the electrons alone, at long wavelengths"], "in_general": "Perturbation theory gives the electronic permittivity and, except in most magnets, the Born charges. Where it can't take the ground state's functional, another stands in. Harmonic vibrations give the ions' part. Against measurements, r²SCAN's electronic permittivity was typically 5% off (HSE06's 2%), at worst 31% high or 66% low, and the top frequency 3%. Across 120 crystals, r²SCAN's static permittivity was typically 4% off below 20, and 21% above. Our DFT code gives the electrons' response and force constants. A repeat uses VASP. Our own scripts take slopes where runs give only forces or Berry phases, impose symmetry and sum rules, find the modes, and apply Gonze and Lee's formulas."}, "notes": ["Our DFT code calculated the response to a field and the vibrations at Γ by perturbation theory in RPBE, for the relaxed crystal."], "structure": {"cell": {"a": 10.158, "b": 18.45, "c": 5.4, "beta": 103.77}, "sites": [["Ca", "4g", 0, 0.2786, 0], ["Mg", "2c", 0, 0, 0.5], ["Mg", "4g", 0, 0.0884, 0], ["Mg", "4h", 0, 0.1792, 0.5], ["H", "4i", 0.2036, 0, 0.2593], ["Si", "8j", 0.2146, 0.3296, 0.7032], ["Si", "8j", 0.2265, 0.416, 0.2124], ["O", "4i", 0.1057, 0, 0.2119], ["O", "4i", 0.3279, 0, 0.789], ["O", "8j", 0.1087, 0.0874, 0.7149], ["O", "8j", 0.1191, 0.1733, 0.2215], ["O", "8j", 0.1314, 0.2553, 0.7057], ["O", "8j", 0.1609, 0.3693, 0.4161], ["O", "8j", 0.1624, 0.3805, 0.9261]], "relaxed_in": "RPBE", "starting_structure": "a measured one from the Crystallography Open Database"}, "values": {"electronic_permittivity": 2.69, "static_permittivity": 7.3, "refractive_index": 1.641, "birefringence": 0.04, "lowest_optical_vibration_at_Γ_in_cm⁻¹": 63, "highest_vibration_at_Γ_without_the_longitudinal_shift_in_cm⁻¹": 3761, "highest_vibration_at_Γ_with_the_longitudinal_shift_in_cm⁻¹": 3762}, "notes_on_the_results": {"notes": ["Electronic permittivity ε∞, with the ions held: 2.70 along b, and from 2.63 to 2.76 in the plane of a and c, with a mean of 2.69. Well below the gap and above the vibrations, the mean gives a refractive index of 1.641, and the birefringence is 0.040.", "Born charges in e, as means over directions, with their range over an element's sites: Ca +2.44, Mg +2.05 to +2.15, H +0.34, Si +3.09 to +3.23, O −1.79 to −1.34.", "Static permittivity, with the ions free and the cell held: 7.13 along b, and from 6.51 to 8.34 in the plane of a and c, with a mean of 7.33. Of the 4.63 that the ions add to the mean, 0.61 comes from the vibration at 427 cm⁻¹ (kinetic energy 67% O and 25% Si), 0.48 from that at 105 cm⁻¹ (49% Ca and 44% O) and 0.39 from that at 425 cm⁻¹ (64% O and 30% Si). The polar vibrations' mean frequency, weighted by what each adds and taken over inverse squares, is 213 cm⁻¹.", "Optical vibrations at Γ, without the longitudinal shift, run from 63 to 3761 cm⁻¹, and number 120. The lowest one's kinetic energy is 48% O, 29% Ca and 20% Si, and the highest one's 94% H. With the field that a long polar wave brings, the highest frequency in any direction is 3762 cm⁻¹."]}, "run_times": {"this_calculation": ["Our DFT code, RPBE DFPT Γ-point phonons, permittivity and Born charges with their ground state (41 atoms, 20 k-points, further k-points of its own for the field's response): 83 s on 16 vCPUs (AMD EPYC)."]}}